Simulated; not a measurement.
{"formula": "LiDyW2O8", "space_group": "P2/c", "property": "refractive index and optical absorption", "method": {"name": "r²SCAN by independent particles, moved to HSE06's gap, without excitons, local fields, phonons or spin–orbit coupling", "program": "our DFT code"}, "notes": ["If p, d or f levels of W form a band edge, spin–orbit coupling mixes them, which can brighten a weak or forbidden transition, though not one that parity forbids, and can shrink the spread between polarisations. The 4f electrons of Dy are held in the core, so every transition from or to them is missing, and the real crystal can absorb light below these onsets.", "The onsets share the error of HSE06's gap. In our tests on 35 oxides of early transition metals to which it gave over 4 eV, HSE06's gap was always wider than the measured one, mostly an edge of absorption, by 1.0 eV on average.", "Coordinates of k are in the reciprocal axes of the conventional cell.", "The remaining notes are on the crystal's structure and ground state.", "Dy is calculated as trivalent, with its 4f electrons held in the core, so their moment and levels are left out. Its PAW file is pslibrary's, regenerated with an added f projector that was set by agreement with VASP.", "The gap in r²SCAN is usually too narrow, but the 4f levels that are left out, above all Pr's and Tb's, can really lie inside a wide gap, and make the real one narrower still.", "The ground state's values with spin–orbit coupling are our DFT code's without it, plus the changes that VASP finds in r²SCAN, since our DFT code can't add it with our PAW files that hold 4f electrons in the core."], "values": {"refractive_index_at_long_wavelengths": 2.08, "electronic_permittivity": 4.32, "refractive_index_at_589_nm": 2.13, "refractive_index_at_589_nm_by_polarisation": {"along b": 2.08, "nearly perpendicular to the bc plane": 2.11, "at 10° from c": 2.19}, "birefringence_at_long_wavelengths": 0.099, "birefringence_at_589_nm": 0.107, "abbe_number": 31, "onset_of_direct_absorption_at_1_per_μm_eV": 5.27, "onset_above_band_gap_eV": 0.16, "onset_of_direct_absorption_at_10_per_μm_eV": 5.36, "direct_absorption_at_589_nm_per_μm": 0, "efficiency_of_an_ideal_solar_cell_0.5_μm_thick_by_direct_absorption_percent": 0.0}, "structure": {"cell": {"a": 4.983, "b": 5.837, "c": 10.857, "beta": 113.33}, "sites": [["Li", "2e", 0, 0.2567, 0.25], ["Dy", "2f", 0.5, 0.6968, 0.25], ["W", "4g", 0.2659, 0.1817, 0.0185], ["O", "4g", 0.1445, 0.1089, 0.5946], ["O", "4g", 0.2259, 0.3724, 0.1374], ["O", "4g", 0.2893, 0.3711, 0.894], ["O", "4g", 0.3561, 0.0832, 0.3854]], "relaxed_in": "r²SCAN", "starting_structure": "a calculated one from the Materials Project"}, "ground_state": {"method": "r²SCAN", "program": "our DFT code", "energy_above_hull_meV_per_atom": 0, "magnetic_order_without_4f_moments": "none"}, "notes_on_the_results": {"notes": ["Every transition is moved up by 1.06 eV, which makes the least direct gap 5.22 eV, as in HSE06. The band gap in HSE06 is 5.11 eV, and without phonons nothing is absorbed between the two.", "The transition across r²SCAN's least direct gap, at the zone-boundary point k = (0, 0.5, 0), is forbidden or nearly so: its Kane energy 2|p|²/m is under 0.01 eV. The first transition at that point whose mean Kane energy is 1 eV or more lies 0.14 eV higher.", "Some polarisation reaches 1 per μm at 5.24 eV, and at 5.35 eV all of them do, a spread of 0.11 eV. The first polarisation lies along b and the last at 11° from c, 90° apart.", "Up to 12 eV, the mean ε₂, smoothed, has peaks of 7.4 at 6.7 eV and 5.0 at 10.5 eV."], "on_the_method": {"known_error": "We have no test with 4f electrons held in the core, and in our tests on 54 other crystals with direct gaps over 1.2 eV, it missed the refractive index measured below the gap by 3% on average."}}, "run_times": {"this_property": ["Our DFT code, HSE06 single point with band energies (24 atoms, 24 k-points, bands at 4 k-points): 2.0 min on 16 vCPUs (AMD EPYC).", "Our DFT code, r²SCAN single point with independent-particle optics, 2 runs (24 atoms, 75 k-points): 32 s (1 k-point for the optics, 70 empty bands) and 8.7 min (96 empty bands) on 4 vCPUs (AMD EPYC).", "Together these used 69 vCPU-minutes."]}}